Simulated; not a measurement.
{"formula": "LiInGe2O6", "space_group": "C2/c", "property": "refractive index and optical absorption", "method": {"name": "r²SCAN by independent particles, moved to HSE06's gap, without excitons, local fields, phonons or spin–orbit coupling", "program": "dft", "known_error": "In our tests on 54 crystals with direct gaps over 1.2 eV, it missed the refractive index measured below the gap by 3% on average, while Abbe numbers were about a quarter too high, and absorption near the edge was often only half the measured."}, "notes": ["The remaining notes are on the crystal's structure and ground state.", "The gap in r²SCAN is typically 20 to 30% too narrow, by our tests."], "values": {"refractive_index_at_long_wavelengths": 1.77, "electronic_permittivity": 3.14, "refractive_index_at_589_nm": 1.8, "refractive_index_at_589_nm_by_polarisation": {"at 31° from a": 1.79, "along b": 1.8, "at 12° from c": 1.81}, "birefringence_at_long_wavelengths": 0.016, "birefringence_at_589_nm": 0.016, "abbe_number": 42, "onset_of_direct_absorption_at_1_per_μm_eV": 4.68, "onset_above_band_gap_eV": 0.25, "onset_of_direct_absorption_at_10_per_μm_eV": 5.58, "direct_absorption_at_589_nm_per_μm": 0, "efficiency_of_an_ideal_solar_cell_0.5_μm_thick_by_direct_absorption_percent": 0.0}, "structure": {"cell": {"a": 10.005, "b": 9.237, "c": 5.543, "beta": 109.08}, "sites": [["Li", "4e", 0, 0.2356, 0.25], ["In", "4e", 0, 0.8941, 0.25], ["Ge", "8f", 0.1959, 0.4123, 0.7288], ["O", "8f", 0.1172, 0.0807, 0.1523], ["O", "8f", 0.1241, 0.247, 0.6125], ["O", "8f", 0.1374, 0.4557, 0.9876]], "relaxed_in": "r²SCAN", "starting_structure": "a calculated one from the Alexandria database"}, "ground_state": {"method": "r²SCAN", "program": "dft", "energy_above_hull_meV_per_atom": 5, "magnetic_order": "none"}, "notes_on_the_results": {"notes": ["Every transition is moved up by 1.11 eV, which makes the least direct gap 4.65 eV, as in HSE06. The band gap in HSE06 is 4.43 eV, and without phonons nothing is absorbed between the two.", "The transition across r²SCAN's least direct gap, at Γ, is allowed: its Kane energy 2|p|²/m is 2.17 eV, as a mean over polarisations. Another strong transition lies only 0.07 eV higher, and isn't counted.", "Some polarisation reaches 1 per μm at 4.65 eV, and at 4.98 eV all of them do, a spread of 0.33 eV. The first polarisation lies at 8° from a and the last nearly perpendicular to the ab plane, 89° apart.", "Up to 12 eV, the mean ε₂, smoothed by 0.1 eV, has peaks of 2.7 at 8.9 eV and 2.8 at 10.4 eV.", "The onsets share the error of HSE06's gap. In our tests on crystals other than halides to which it gave 4 to 6 eV, HSE06 missed 14 measured band gaps by 0.4 eV on average, nearly always too narrow, and 28 edges of absorption by as much, either way."]}, "run_times": {"this_property": ["HSE06 single point with band energies (20 atoms, 24 k-points, bands at 3 k-points): 12 s on 16 vCPUs (AMD EPYC).", "r²SCAN single point with independent-particle optics (20 atoms, 75 k-points, 135 bands, k·p interpolation between the k-points): 80 s on 4 vCPUs (Intel Xeon).", "r²SCAN single point with independent-particle optics (20 atoms, 75 k-points, 1 k-point for the optics, 33 empty bands): 34 s on 4 vCPUs (Intel Xeon).", "Together these used 11 vCPU-minutes."]}}